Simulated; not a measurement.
{"series": "Core levels after adsorption of W(CO)6 on the bare nonpolar faces of hexagonal semiconductors", "what_changes": "the compound", "about": "These values are gathered from the members' own records, and the series may have further members that aren't given here. A pair of members is compared in the methods that have both. The methods disagree on it if two put it in opposite orders, each by more than any stated margin, and it's otherwise too close to tell if one is within that margin. Signs are counted likewise. A percentage is null where the mean size is within the margin. Agreement between methods doesn't show that they're right.", "quantities": [{"quantity": "W 4f7/2 binding energy from the clean face's vacuum level, in eV", "methods_and_checks": ["Plane-wave PAW DFT in VASP 6.6.1, as the difference of total energies with and without a core hole, corrected on a surface for the hole's periodic images. Each functional takes the same structure, which r²SCAN+rVV10 in our DFT code relaxed, mostly from a learned potential's proposal. Each element's binding energies are tied to one measured line, so the functionals' agreement on their size shows little, and it's their changes between members that test them. The runs have a frozen core, and on our test molecules r²SCAN's 2p shifts of Al, Si, P and S were on average 6 to 7% larger than all-electron PySCF's, by up to 0.6 eV, and some metals' were off by as large a share or more. A small shift whose initial- and final-state parts nearly cancel can be off by a larger one. A member with unlike atoms of an element gives the sort that its note names. Unless the quantity names an element, that atom can be of another element from one member to the next, as the one that binds comes first. Outside metals each face has its own zero, its vacuum level, so a change of binding energy between faces includes that of their potentials, and spectra wouldn't show it as it stands. Members can differ in their site and coverage, and their own records have the known errors."], "members": [{"member": "bare AlN(10-10)", "note": "4f7/2 of W in W(CO)6, bonded to 6 C; its sort is unchecked against measurements", "r²SCAN": 35.56, "HSE06": 35.32, "PBEsol": 35.54}, {"member": "bare GaN(10-10)", "note": "4f7/2 of W in W(CO)6, bonded to 6 C, and to Ga of the surface; its sort is unchecked against measurements", "r²SCAN": 37.22, "HSE06": 37.02, "PBEsol": 37.12}], "agreement": {"margin": 0.1, "all methods": {"on_each_member's_sign": {"agree": 2, "disagree": 0}, "on_each_pair's_order": {"agree": 1, "disagree": 0}}, "HSE06 against r²SCAN": {"on_each_member's_sign": {"agree": 2, "disagree": 0}, "on_each_pair's_order": {"agree": 1, "disagree": 0}, "mean_difference": -0.22, "mean_absolute_difference_as_percent_of_the_mean_size": 0.6, "mean_absolute_difference_in_changes_between_members_as_percent_of_their_mean_size": 2.4}, "PBEsol against r²SCAN": {"on_each_member's_sign": {"agree": 2, "disagree": 0}, "on_each_pair's_order": {"agree": 1, "disagree": 0}, "mean_difference": -0.06, "mean_absolute_difference_as_percent_of_the_mean_size": 0.2, "mean_absolute_difference_in_changes_between_members_as_percent_of_their_mean_size": 4.8}}}, {"quantity": "O 1s binding energy from the clean face's vacuum level, in eV", "methods_and_checks": ["Plane-wave PAW DFT in VASP 6.6.1, as the difference of total energies with and without a core hole, corrected on a surface for the hole's periodic images. Each functional takes the same structure, which r²SCAN+rVV10 in our DFT code relaxed, mostly from a learned potential's proposal. Each element's binding energies are tied to one measured line, so the functionals' agreement on their size shows little, and it's their changes between members that test them. The runs have a frozen core, and on our test molecules r²SCAN's 2p shifts of Al, Si, P and S were on average 6 to 7% larger than all-electron PySCF's, by up to 0.6 eV, and some metals' were off by as large a share or more. A small shift whose initial- and final-state parts nearly cancel can be off by a larger one. A member with unlike atoms of an element gives the sort that its note names. Unless the quantity names an element, that atom can be of another element from one member to the next, as the one that binds comes first. Outside metals each face has its own zero, its vacuum level, so a change of binding energy between faces includes that of their potentials, and spectra wouldn't show it as it stands. Members can differ in their site and coverage, and their own records have the known errors."], "members": [{"member": "bare AlN(10-10)", "note": "1s of O in W(CO)6, bonded to C, and to Al of the surface; the mean of 2 at 535.99 and 2 at 538.04 in r²SCAN; its sort is unchecked against measurements", "r²SCAN": 537.02, "HSE06": 536.95, "PBEsol": 537.08}, {"member": "bare GaN(10-10)", "note": "1s of O in W(CO)6, bonded to C, and to Ga of the surface; its sort is unchecked against measurements", "r²SCAN": 536.89, "HSE06": 536.83, "PBEsol": 536.96}], "agreement": {"margin": 0.1, "all methods": {"on_each_member's_sign": {"agree": 2, "disagree": 0}, "on_each_pair's_order": {"agree": 1, "disagree": 0}}, "HSE06 against r²SCAN": {"on_each_member's_sign": {"agree": 2, "disagree": 0}, "on_each_pair's_order": {"agree": 1, "disagree": 0}, "mean_difference": -0.065, "mean_absolute_difference_as_percent_of_the_mean_size": 0.0, "mean_absolute_difference_in_changes_between_members_as_percent_of_their_mean_size": 7.7}, "PBEsol against r²SCAN": {"on_each_member's_sign": {"agree": 2, "disagree": 0}, "on_each_pair's_order": {"agree": 1, "disagree": 0}, "mean_difference": 0.065, "mean_absolute_difference_as_percent_of_the_mean_size": 0.0, "mean_absolute_difference_in_changes_between_members_as_percent_of_their_mean_size": 7.7}}}, {"quantity": "C 1s binding energy from the clean face's vacuum level, in eV", "methods_and_checks": ["Plane-wave PAW DFT in VASP 6.6.1, as the difference of total energies with and without a core hole, corrected on a surface for the hole's periodic images. Each functional takes the same structure, which r²SCAN+rVV10 in our DFT code relaxed, mostly from a learned potential's proposal. Each element's binding energies are tied to one measured line, so the functionals' agreement on their size shows little, and it's their changes between members that test them. The runs have a frozen core, and on our test molecules r²SCAN's 2p shifts of Al, Si, P and S were on average 6 to 7% larger than all-electron PySCF's, by up to 0.6 eV, and some metals' were off by as large a share or more. A small shift whose initial- and final-state parts nearly cancel can be off by a larger one. A member with unlike atoms of an element gives the sort that its note names. Unless the quantity names an element, that atom can be of another element from one member to the next, as the one that binds comes first. Outside metals each face has its own zero, its vacuum level, so a change of binding energy between faces includes that of their potentials, and spectra wouldn't show it as it stands. Members can differ in their site and coverage, and their own records have the known errors."], "members": [{"member": "bare AlN(10-10)", "note": "1s of C in W(CO)6, bonded to O and W, and to N of the surface; the mean of 1 at 290.90 and 1 at 291.20 in r²SCAN; its own record has a doubt; its sort is unchecked against measurements. At least one line's energy was slow to settle, probably as electrons drifted into a level that the hole pulls down, so every functional's value may include some or all of that transfer.", "r²SCAN": 291.05, "HSE06": 291.31, "PBEsol": 291.13}, {"member": "bare GaN(10-10)", "note": "1s of C in W(CO)6, bonded to O and W, and to N of the surface; its own record has a doubt; its sort is unchecked against measurements. Its energy was slow to settle, probably as electrons drifted into a level that the hole pulls down, so every functional's value may include some or all of that transfer.", "r²SCAN": 291.8, "HSE06": 292.11, "PBEsol": 291.84}], "agreement": {"margin": 0.1, "all methods": {"on_each_member's_sign": {"agree": 2, "disagree": 0}, "on_each_pair's_order": {"agree": 1, "disagree": 0}}, "HSE06 against r²SCAN": {"on_each_member's_sign": {"agree": 2, "disagree": 0}, "on_each_pair's_order": {"agree": 1, "disagree": 0}, "mean_difference": 0.285, "mean_absolute_difference_as_percent_of_the_mean_size": 0.1, "mean_absolute_difference_in_changes_between_members_as_percent_of_their_mean_size": 6.7}, "PBEsol against r²SCAN": {"on_each_member's_sign": {"agree": 2, "disagree": 0}, "on_each_pair's_order": {"agree": 1, "disagree": 0}, "mean_difference": 0.06, "mean_absolute_difference_as_percent_of_the_mean_size": 0.0, "mean_absolute_difference_in_changes_between_members_as_percent_of_their_mean_size": 5.3}}}, {"quantity": "shift from the substrate's own line, of a surface atom that the species has changed, in eV", "methods_and_checks": ["Plane-wave PAW DFT in VASP 6.6.1, as the difference of total energies with and without a core hole, corrected on a surface for the hole's periodic images. Each functional takes the same structure, which r²SCAN+rVV10 in our DFT code relaxed, mostly from a learned potential's proposal. Each element's binding energies are tied to one measured line, so the functionals' agreement on their size shows little, and it's their changes between members that test them. The runs have a frozen core, and on our test molecules r²SCAN's 2p shifts of Al, Si, P and S were on average 6 to 7% larger than all-electron PySCF's, by up to 0.6 eV, and some metals' were off by as large a share or more. A small shift whose initial- and final-state parts nearly cancel can be off by a larger one. A member with unlike atoms of an element gives the sort that its note names. Unless the quantity names an element, that atom can be of another element from one member to the next, as the one that binds comes first. Outside metals each face has its own zero, its vacuum level, so a change of binding energy between faces includes that of their potentials, and spectra wouldn't show it as it stands. Members can differ in their site and coverage, and their own records have the known errors."], "members": [{"member": "bare AlN(10-10)", "note": "2p3/2 of surface Al bonded to 3 N, and to O of the species; the mean of 1 at 0.06 and 3 at 1.33 in r²SCAN; its sort is unchecked against measurements", "r²SCAN": 1.01, "HSE06": 1.04, "PBEsol": 0.96}, {"member": "bare GaN(10-10)", "note": "2p3/2 of surface Ga bonded to 3 N, and to O of the species; its sort is unchecked against measurements", "r²SCAN": 0.43, "HSE06": 0.49, "PBEsol": 0.4}], "agreement": {"margin": 0.1, "all methods": {"on_each_member's_sign": {"agree": 2, "disagree": 0}, "on_each_pair's_order": {"agree": 1, "disagree": 0}}, "HSE06 against r²SCAN": {"on_each_member's_sign": {"agree": 2, "disagree": 0}, "on_each_pair's_order": {"agree": 1, "disagree": 0}, "mean_difference": 0.045, "mean_absolute_difference_as_percent_of_the_mean_size": 6.3, "mean_absolute_difference_in_changes_between_members_as_percent_of_their_mean_size": 5.2}, "PBEsol against r²SCAN": {"on_each_member's_sign": {"agree": 2, "disagree": 0}, "on_each_pair's_order": {"agree": 1, "disagree": 0}, "mean_difference": -0.04, "mean_absolute_difference_as_percent_of_the_mean_size": 5.6, "mean_absolute_difference_in_changes_between_members_as_percent_of_their_mean_size": 3.4}}}]}